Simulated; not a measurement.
{"property": "core-level binding energies and their shifts (XPS)", "surface": "Si₀.₅Ge₀.₅(100)-(2×1), with one H on each dimer atom", "species": "SiF2 (silicon difluoride), after a reaction on the surface. Its Si is bonded to 1 Ge and 1 Si of the surface. It has gone into one of the slab's bonds. Within the slab 1 Ge–Si bond opened.", "structure_from": "r²SCAN+rVV10 in our DFT code relaxed it, after a search with a learned potential. That search was for the whole adsorbate and met this product on the way, so other products may lie lower, and the barrier to it wasn't calculated. In that functional it lies at -2.00 eV from the clean slab and the free adsorbate.", "slab": "The slab was cut from the bulk crystal, with 7 atomic layers and an H-capped back. The lowest 2 layers and their H are held. Here its cell has 29 Si, 28 Ge, 24 H and 2 F in all, on 1.22 nm², which makes 0.82 of the added species per nm². The alloy is one random arrangement, with each layer half Ge and every dimer Si–Ge, whereas Ge gathers at a real face.", "definition": "A binding energy is the energy that takes one electron out of that atom's core shell, with the other electrons relaxed and the nuclei held, as in the main line of an X-ray photoelectron spectrum (XPS). It counts from the clean face's vacuum level, with the substrate's own lines held where they are on the clean face, as spectra are aligned in practice. A measured spectrum counts from the sample's Fermi level, and so lies several eV lower, so it's the distances between the lines here, the substrate's included, that compare with one. A shift is this line less the other, so that a positive one is a higher binding energy. Its initial-state part is the change in the depth of the shell's Kohn–Sham level without a hole, and its final-state part is the rest, which is negative where the hole is better screened. Satellites, multiplets and vibrations are left out.", "method": "Plane-wave PAW DFT in VASP 6.6.1, in r²SCAN, HSE06 and PBEsol, all on that one structure, with a cutoff of 450 eV, real-space projectors, Gaussian smearing of 0.05 eV, a shifted 2×2 mesh, and the Coulomb kernel cut off across the vacuum. The PAW files are Si_GW, Ge_d, H and F. Each energy is the difference of two self-consistent total energies, with and without the hole (ΔSCF). The hole is spherical and has no spin, and the rest of the core is frozen. The runs have no spin. The electron leaves the slab. Our own classical correction turns the thin slab, with a hole in every cell, into a thick solid with one hole. It treats the hole as a charge in a layered dielectric (after Komsa and Pasquarello, Phys. Rev. Lett. 110, 095505, 2013), whose permittivity is the slab's own answer to a field in r²SCAN. With a hole the bands' fillings are held, with few or no empty bands, so VASP's warnings of too few bands and of their order are expected. The energy is minimised until a step gains under 3 meV, or for at most 16 steps (twice, if those still gain over 30), in PBEsol from the ground state's orbitals, and then in each other functional from the last one's. That aims at the state which grows out of the ground state, though where the hole pulls an empty level down, electrons can drift into it. Ge's 3d shell is in the valence, so a hole in its 3p shell stands in for one in 3d. HSE06 took one point of that mesh, plus r²SCAN's change from there to the whole mesh. Charges are Bader's, from critic2, and count the hole's own. They're only a rough guide to a shift, since a hole makes its atom's basin swell, and the border between two atoms of one element moves easily. So a species' gain of Bader electrons overstates what the hole draws from the slab, most of all where its atom is bonded to the surface. A bond here is a distance within about 0.4 Å of the sum of two covalent radii.", "scale": "The calculation gives only differences, so each functional is made to match one measured line of each element, which no shift depends on: Si 2p3/2 at 107.1 eV in SiH4 gas (our estimate from the 107.3 eV that Ozaki et al., 2016 give for Si 2p, which we take for the doublet's centre); F 1s at 694.31 eV in HF gas (as given by Beach, 1985); Ge 3d5/2 at 36.85 eV in GeH4 gas (our estimate from the unresolved doublet's 36.9 eV in Perry and Jolly, 1973, on a later calibration).", "known_errors": "Our lab check was on bare and ended faces of Si, Ge, diamond and SiC, small organic molecules on Si and Ge, and bare III–V faces. r²SCAN missed 31 measured shifts between two lines of one element in one sample by 0.12 eV on average, or 25% of their mean size (HSE06 by 0.12 eV and PBEsol by 0.14 eV), and by 0.6 at most, and had the right sign in 24 of the 25 of 0.2 eV or more. It missed 6 distances between lines of unlike elements by 0.17 eV on average, or 0.06% (HSE06 by 0.16 eV and PBEsol by 0.24 eV), and by 0.3 at most. In a change of those from one species or surface to another it missed by 0.23 eV, or 25% of the changes' mean size. That met our own marks. It had no case like this one, with such a species on this sort of substrate, so these values' errors may be larger. On the molecules by which we chose the PAW files, r²SCAN's shifts differed on average from those of all-electron PySCF, whose whole core relaxes, by 0.18 eV for Si (7%; 6 molecules; 0.11 eV in the final-state part alone), 0.03 eV for F (3%; 8 molecules; 0.01 eV in the final-state part alone) and 0.04 eV for Ge (1%; 5 molecules; 0.10 eV in the final-state part alone). In tests on a few insulators and semiconductors, a line moved by 0.03 eV on average and 0.16 at most with the holes twice as far apart, at the same coverage (21 holes, in PBEsol); by 0.03 eV on average and 0.10 at most with a thicker slab (9 holes, in PBEsol); by 0.01 eV on average and 0.08 at most with a finer k-mesh (15 holes, in PBEsol); by 0.03 eV on average and 0.13 at most with a cutoff of 600 eV and exact projectors (9 holes, in r²SCAN). Between our thin slabs of one compound, the distance of the substrate's own lines from each other varies by up to about 0.4 eV (0.7 in SrTiO₃). No shift of a surface species from a free molecule was checked against measurements, and such a one also has the error of the face's vacuum level. The lines are for this coverage, and include the field of the species in the other cells. In three PBEsol tests outside metals, a quarter of the coverage moved a line by 0.14 to 0.37 eV, or 14 to 27% of the species' change to the vacuum level. A line also depends on its structure: bonds 0.02 Å shorter moved one molecule's Hf 4f by 0.22 eV.", "substrate": {"about": "Its own lines are of a hole on one atom near the clean slab's middle, which is only 4 Å under its outermost atoms, moved by their initial-state shifts to the mean of that element's atoms there.", "binding_energy_eV": {"Si 2p3/2": {"r²SCAN": 103.95, "HSE06": 104.0, "PBEsol": 104.08}, "Ge 3d5/2": {"r²SCAN": 33.63, "HSE06": 33.68, "PBEsol": 33.69}}, "standard_deviation_of_those_atoms'_levels_in_r²SCAN_eV": {"Si": 0.18, "Ge": 0.12}, "electronic_permittivity_in_the_slab's_middle_in_r²SCAN": 12.3, "change_of_the_vacuum_level_from_the_clean_face's_in_r²SCAN_eV": 0.34}, "lines": [{"line": "Si 2p3/2", "atom": "Si1", "which_is": "Si in F2Si, bonded to 2 F, and to Si and Ge of the surface", "atoms_like_it_with_itself": 1, "bond_lengths_ang": {"F": [1.6, 1.6], "surface Si": [2.34], "surface Ge": [2.37]}, "height_over_the_clean_face's_outermost_heavy_atom_ang": 1.4, "binding_energy_eV": {"r²SCAN": 106.29, "HSE06": 106.34, "PBEsol": 106.18}, "shifts": [{"from": "the substrate's own line", "eV": {"r²SCAN": 2.33, "HSE06": 2.34, "PBEsol": 2.1}, "initial-state_part_in_r²SCAN_eV": 1.26, "final-state_part_in_r²SCAN_eV": 1.07}, {"from": "free SiF2's Si bonded to 2 F", "eV": {"r²SCAN": -3.92, "HSE06": -4.01, "PBEsol": -4.0}, "initial-state_part_in_r²SCAN_eV": -0.28, "final-state_part_in_r²SCAN_eV": -3.64}], "in_r²SCAN": {"bader_charge_without_and_with_the_hole_e": [1.66, 1.15], "species'_gain_of_bader_electrons_with_the_hole": 1.28, "correction_for_the_hole's_images_already_included_eV": 2.43}}, {"line": "F 1s", "atom": "F2", "which_is": "F in F2Si, bonded to Si", "atoms_like_it_with_itself": 2, "bond_lengths_ang": {"Si": [1.6]}, "height_over_the_clean_face's_outermost_heavy_atom_ang": 2.4, "binding_energy_eV": {"r²SCAN": 690.77, "HSE06": 690.66, "PBEsol": 690.68}, "shifts": [{"from": "free SiF2's F bonded to Si", "eV": {"r²SCAN": -2.45, "HSE06": -2.46, "PBEsol": -2.54}, "initial-state_part_in_r²SCAN_eV": -0.35, "final-state_part_in_r²SCAN_eV": -2.1}], "in_r²SCAN": {"bader_charge_without_and_with_the_hole_e": [-0.85, -0.04], "species'_gain_of_bader_electrons_with_the_hole": 0.79, "correction_for_the_hole's_images_already_included_eV": 2.67}}, {"line": "Si 2p3/2", "atom": "Si3", "which_is": "surface Si bonded to H, Si and Ge, and to Si of the species", "atoms_like_it_with_itself": 1, "bond_lengths_ang": {"H": [1.5], "Si": [2.35], "Ge": [2.4], "species Si": [2.34]}, "height_over_the_clean_face's_outermost_heavy_atom_ang": 0.1, "binding_energy_eV": {"r²SCAN": 104.12, "HSE06": 104.17, "PBEsol": 104.19}, "shifts": [{"from": "the substrate's own line", "eV": {"r²SCAN": 0.16, "HSE06": 0.17, "PBEsol": 0.11}, "initial-state_part_in_r²SCAN_eV": -0.21, "final-state_part_in_r²SCAN_eV": 0.37}], "in_r²SCAN": {"bader_charge_without_and_with_the_hole_e": [0.75, -0.54], "correction_for_the_hole's_images_already_included_eV": 2.3}}, {"line": "Ge 3d5/2", "atom": "Ge4", "which_is": "surface Ge bonded to H and 2 Ge, and to Si of the species", "atoms_like_it_with_itself": 1, "bond_lengths_ang": {"H": [1.54], "Ge": [2.43, 2.44], "species Si": [2.37]}, "height_over_the_clean_face's_outermost_heavy_atom_ang": 0.1, "binding_energy_eV": {"r²SCAN": 33.88, "HSE06": 33.94, "PBEsol": 33.91}, "shifts": [{"from": "the substrate's own line", "eV": {"r²SCAN": 0.25, "HSE06": 0.25, "PBEsol": 0.22}, "initial-state_part_in_r²SCAN_eV": -0.01, "final-state_part_in_r²SCAN_eV": 0.26}], "in_r²SCAN": {"bader_charge_without_and_with_the_hole_e": [0.16, -0.27], "correction_for_the_hole's_images_already_included_eV": 2.3}}], "agreement_of_the_functionals": {"shifts_whose_sign_they_agree_on": 5, "shifts_whose_sign_they_disagree_on": 0, "their_mean_span": "0.10 eV, or 6% of the shifts' mean size"}, "clean_face's_top_atoms'_binding_energies_in_r²SCAN_eV": ["Ge bonded to H, 2 Ge and Si, 0.0 Å deep: 33.85", "Si bonded to H and 3 Ge, 0.0 Å deep: 104.17", "Ge bonded to H, 2 Si and Ge, 0.0 Å deep: 33.84", "Ge bonded to H and 3 Si, 0.0 Å deep: 33.86", "Si bonded to H, Si and 2 Ge, 0.1 Å deep: 104.14", "Si bonded to H, 2 Si and Ge, 0.1 Å deep: 104.13", "Ge bonded to Si and 3 Ge, 1.2 Å deep: 33.63", "Si bonded to Si and 3 Ge, 1.3 Å deep: 103.95"], "structure": {"about": "In Å, with z along the outward normal. The atoms with lines are numbered, and the rest of the species and the slab's nearest atoms follow.", "cell_ang": [[11.067, 0.0, 0.0], [0.0, 11.067, 0.0], [0.0, 0.0, 22.0]], "atoms": ["Si1 0.00 0.00 0.00", "F2 -0.93 -0.89 0.95", "Si3 -1.33 1.35 -1.38", "Ge4 1.38 -1.42 -1.30", "F 0.89 0.89 0.98", "H -2.19 2.25 -0.55", "H 2.29 -2.29 -0.42", "Si 0.06 2.66 -2.75", "Ge -2.71 -0.13 -2.66", "Ge -0.04 -2.84 -2.67", "Ge 2.77 -0.02 -2.74", "H 1.48 3.93 -0.04", "H 3.97 1.43 -0.06", "H -4.07 -1.71 -0.01", "H -1.55 -4.19 -0.09"]}, "run_times": ["the ground state of a slab in VASP, in PBEsol and then r²SCAN, with its answer to a field (83 atoms): 603 s on 16 vCPUs (AMD EPYC).", "the ground state of a slab in VASP, in PBEsol and then r²SCAN and then HSE06 (83 atoms): 798 s on 16 vCPUs (AMD EPYC).", "a core hole of a slab in VASP, in PBEsol and then r²SCAN, 4 runs (83 atoms): 359 to 504 s each on 16 vCPUs (AMD EPYC, Intel Xeon).", "a core hole of a slab in VASP, in PBEsol and then r²SCAN and then HSE06, 4 runs (83 atoms): 663 to 781 s each on 16 vCPUs (AMD EPYC, Intel Xeon)."]}